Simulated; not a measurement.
{"formula": "Rb2FeGeF6", "space_group": "Immm", "property": "magnetic ground state among collinear orders", "method": {"name": "r²SCAN+U (U = 2.5 eV on Fe)", "program": "dft", "known_error": "On oxides and halides with a U in our tests, it told rightly whether a magnet has a net moment or is an antiferromagnet in 158 of 184, missed measured ordered moments by 0.3 μB on average, and gave an order to 10 of 11 that really have none. Its competing phases and elements may have used any of our builds. Put on one zero, their energies agreed within 0.13 meV per atom in nine of ten, but about one magnetic run in fifty ended in another state."}, "notes": ["The moments are spins alone, and a site's is that within a sphere whose radius is about 0.4 of its atom's shortest bond.", "In our tests on five chlorides and bromides, the gap in r²SCAN with a U was up to 1.5 eV too narrow. We have tested no fluoride, whose gap may be several eV too narrow.", "With a U, an order of the d orbitals can distort a crystal far more than it really does."], "caution": "Some of these results are doubtful; see the notes after them.", "structure": {"cell": {"a": 6.015, "b": 6.119, "c": 8.643}, "sites": [["Rb", "4i", 0, 0, 0.248], ["Fe", "2b", 0, 0.5, 0.5], ["Ge", "2d", 0.5, 0, 0.5], ["F", "4j", 0.5, 0, 0.2445], ["F", "8n", 0.2624, 0.2426, 0]], "relaxed_in": "r²SCAN+U (U = 2.5 eV on Fe)", "starting_structure": "a calculated one from the Alexandria database"}, "values": {"magnetic_order": "antiferromagnetic", "kind_of_order_is_decided_in_this_method": true, "net_moment_μB_per_formula_unit": 0.0, "site_moments_μB": {"Fe": [3.47, -3.47]}, "list_of_orders": [{"order": "the ground state's order (spins opposed in all of the Fe–Fe pairs at 6.02 Å, half at 6.09 Å and none at 6.12 Å)", "energy_meV_per_magnetic_atom": -3.1}, {"order": "spins opposed in none of the Fe–Fe pairs at 6.02 Å, half at 6.09 Å and all at 6.12 Å", "energy_meV_per_magnetic_atom": -3.0}, {"order": "spins opposed in all of the Fe–Fe pairs at 6.02 Å, half at 6.09 Å and all at 6.12 Å", "energy_meV_per_magnetic_atom": -0.6}, {"order": "spins opposed in none of the Fe–Fe pairs at 6.02 Å, all at 6.09 Å and none at 6.12 Å", "energy_meV_per_magnetic_atom": -0.4}, {"order": "parallel spins", "energy_meV_per_magnetic_atom": 0}]}, "ground_state": {"method": "r²SCAN+U", "program": "dft", "energy_above_hull_meV_per_atom": 146}, "notes_on_the_results": {"notes": ["By their coarse meshes of k-points, the list's energies can be several meV off.", "The crystal's relaxation began in space group Fm-3m with 10 atoms in the primitive cell, and didn't keep that symmetry.", "Spins are opposed in all of the Fe–Fe pairs at 6.02 Å and in half at 6.09 Å. The spins form alternating (1 0 −1) layers, 4.9 Å apart. In the usual cubic axes of the undistorted crystal, they are (111) layers. With its spins parallel, the net moment is 4.00 μB per formula unit, which counts the spin outside the spheres too.", "This is the lowest state found from six collinear starts. The list's distances and energies, per Fe, are from rougher runs with fewer k-points, on the structure relaxed from parallel spins. With the full k-points, and relaxed only where that promised a gain, this state lies 3.1 meV per Fe below parallel spins. Relaxing this order promised next to no gain, so its structure is the one to which the parallel start relaxed. The list leaves out the state without moments, which lies at +2072.", "The electrons with a U may settle in several states, and this is the lowest that a search found in this cell. The orbitals with a U have less symmetry than the starting structure, and the atoms were free to follow. A run that starts from free atoms' orbitals, with high parallel spins, ends instead in a metal. That lies 120 meV per atom above the lowest state that a search of the orbitals finds, with both on a starting guess that a learned potential had relaxed and DFT hadn't."]}}